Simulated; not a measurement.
{"formula": "MgCr2Ge4O12", "space_group": "C2", "property": "infrared spectrum", "method": {"name": "r²SCAN+U (U = 1 eV on Cr), from the harmonic vibrations at Γ and the Born charges, with those charges from Berry phases, and with the electronic permittivity in HSE06", "program": "dft", "known_error": "In our tests of r²SCAN on 200 measured infrared and Raman lines of 41 crystals, half of the frequencies were within 1.6% and nine in ten within 7%, soft ones worst, but no intensity was compared with a measurement; none of those tests was on a magnet."}, "notes": ["In our tests HSE06's electronic permittivity was 5% below the measured one in MnO, and 7 to 25% below PBEsol+U's in four oxides.", "By symmetry, the optical modes are 26A + 28B, seen in both Raman and infrared spectra.", "Only a few kinds of bond are examined in naming a mode's motion, so it may also stretch others.", "The lines are at their harmonic, transverse frequencies. Stability away from Γ wasn't calculated. Intensities are areas, averaged over directions and for a mole of the formula as it's written. A relative one has the largest as 100. Brackets give the direction of the field that is absorbed. Only the main shares of the kinetic energy are given.", "The remaining notes are on the crystal's structure and ground state.", "In our tests on oxides, the gap in r²SCAN with a U missed measured ones by 0.5 eV on average, and was about as often too wide as too narrow.", "r²SCAN+U can choose the wrong magnetic order, or give one to a crystal that really has none."], "caution": "Some of these results are doubtful; see the notes after them.", "values": {"infrared_active_lines": 54, "strongest_line_cm-1": 699, "its_intensity_km_per_mol": 1759, "total_intensity_km_per_mol": 13408, "highest_polar_longitudinal_frequency_cm-1": 957, "lines": [{"frequency_cm-1": 80, "symmetry": "A (∥ b)", "relative_intensity": 0, "raman_active": true, "kinetic_energy": "Ge 64%, O 34%"}, {"frequency_cm-1": 92, "symmetry": "B (⊥ b)", "relative_intensity": 4, "raman_active": true, "kinetic_energy": "O 48%, Ge 46%"}, {"frequency_cm-1": 134, "symmetry": "B (⊥ b)", "relative_intensity": 1, "raman_active": true, "kinetic_energy": "O 53%, Ge 35%"}, {"frequency_cm-1": 139, "symmetry": "A (∥ b)", "relative_intensity": 2, "raman_active": true, "kinetic_energy": "O 79%, Ge 21%"}, {"frequency_cm-1": 161, "symmetry": "A (∥ b)", "relative_intensity": 1, "raman_active": true, "kinetic_energy": "Ge 55%, O 30%"}, {"frequency_cm-1": 180, "symmetry": "B (⊥ b)", "relative_intensity": 1, "raman_active": true, "kinetic_energy": "O 59%, Cr 24%"}, {"frequency_cm-1": 183, "symmetry": "B (⊥ b)", "relative_intensity": 10, "raman_active": true, "kinetic_energy": "O 52%, Ge 37%"}, {"frequency_cm-1": 186, "symmetry": "A (∥ b)", "relative_intensity": 0, "raman_active": true, "kinetic_energy": "Ge 53%, O 29%"}, {"frequency_cm-1": 190, "symmetry": "B (⊥ b)", "relative_intensity": 0, "raman_active": true, "kinetic_energy": "O 39%, Ge 25%, Mg 22%"}, {"frequency_cm-1": 202, "symmetry": "B (⊥ b)", "relative_intensity": 3, "raman_active": true, "kinetic_energy": "O 45%, Ge 33%, Cr 17%"}, {"frequency_cm-1": 214, "symmetry": "A (∥ b)", "relative_intensity": 1, "raman_active": true, "kinetic_energy": "Ge 38%, O 33%, Cr 27%"}, {"frequency_cm-1": 223, "symmetry": "B (⊥ b)", "relative_intensity": 3, "raman_active": true, "kinetic_energy": "O 44%, Ge 40%"}, {"frequency_cm-1": 233, "symmetry": "A (∥ b)", "relative_intensity": 3, "raman_active": true, "kinetic_energy": "O 57%, Ge 29%"}, {"frequency_cm-1": 235, "symmetry": "B (⊥ b)", "relative_intensity": 12, "raman_active": true, "kinetic_energy": "O 59%, Ge 24%"}, {"frequency_cm-1": 248, "symmetry": "B (⊥ b)", "relative_intensity": 4, "raman_active": true, "kinetic_energy": "O 46%, Cr 29%, Ge 25%"}, {"frequency_cm-1": 252, "symmetry": "A (∥ b)", "relative_intensity": 3, "raman_active": true, "kinetic_energy": "O 82%"}, {"frequency_cm-1": 265, "symmetry": "A (∥ b)", "relative_intensity": 2, "raman_active": true, "kinetic_energy": "Ge 49%, O 39%"}, {"frequency_cm-1": 276, "symmetry": "B (⊥ b)", "relative_intensity": 3, "raman_active": true, "kinetic_energy": "O 46%, Mg 28%, Cr 17%"}, {"frequency_cm-1": 282, "symmetry": "A (∥ b)", "relative_intensity": 0, "raman_active": true, "kinetic_energy": "O 59%, Ge 30%"}, {"frequency_cm-1": 295, "symmetry": "B (⊥ b)", "relative_intensity": 6, "raman_active": true, "kinetic_energy": "O 57%, Cr 22%"}, {"frequency_cm-1": 317, "symmetry": "A (∥ b)", "relative_intensity": 6, "raman_active": true, "kinetic_energy": "O 72%, Ge 21%"}, {"frequency_cm-1": 318, "symmetry": "B (⊥ b)", "relative_intensity": 2, "raman_active": true, "kinetic_energy": "O 46%, Mg 32%, Ge 18%"}, {"frequency_cm-1": 322, "symmetry": "A (∥ b)", "relative_intensity": 4, "raman_active": true, "kinetic_energy": "O 45%, Mg 36%"}, {"frequency_cm-1": 343, "symmetry": "B (⊥ b)", "relative_intensity": 6, "raman_active": true, "kinetic_energy": "Mg 31%, Cr 27%, O 26%"}, {"frequency_cm-1": 352, "symmetry": "A (∥ b)", "relative_intensity": 4, "raman_active": true, "kinetic_energy": "Cr 49%, O 26%, Ge 20%"}, {"frequency_cm-1": 361, "symmetry": "B (⊥ b)", "relative_intensity": 9, "raman_active": true, "kinetic_energy": "O 69%, Cr 16%"}, {"frequency_cm-1": 378, "symmetry": "A (∥ b)", "relative_intensity": 25, "raman_active": true, "kinetic_energy": "O 71%"}, {"frequency_cm-1": 398, "symmetry": "A (∥ b)", "relative_intensity": 0, "raman_active": true, "kinetic_energy": "O 85%"}, {"frequency_cm-1": 398, "symmetry": "B (⊥ b)", "relative_intensity": 29, "raman_active": true, "kinetic_energy": "O 60%, Cr 27%"}, {"frequency_cm-1": 402, "symmetry": "B (⊥ b)", "relative_intensity": 22, "raman_active": true, "kinetic_energy": "O 55%, Cr 29%"}, {"frequency_cm-1": 403, "symmetry": "A (∥ b)", "relative_intensity": 0, "raman_active": true, "kinetic_energy": "O 72%"}, {"frequency_cm-1": 434, "symmetry": "B (⊥ b)", "relative_intensity": 16, "raman_active": true, "kinetic_energy": "O 52%, Cr 32%"}, {"frequency_cm-1": 447, "symmetry": "A (∥ b)", "relative_intensity": 36, "raman_active": true, "kinetic_energy": "O 74%"}, {"frequency_cm-1": 465, "symmetry": "B (⊥ b)", "relative_intensity": 36, "raman_active": true, "kinetic_energy": "O 61%, Cr 29%"}, {"frequency_cm-1": 483, "symmetry": "A (∥ b)", "relative_intensity": 2, "raman_active": true, "kinetic_energy": "O 90%"}, {"frequency_cm-1": 491, "symmetry": "B (⊥ b)", "relative_intensity": 31, "raman_active": true, "kinetic_energy": "O 64%, Ge 21%"}, {"frequency_cm-1": 502, "symmetry": "B (⊥ b)", "relative_intensity": 26, "raman_active": true, "kinetic_energy": "O 64%, Ge 21%"}, {"frequency_cm-1": 535, "symmetry": "B (⊥ b)", "relative_intensity": 16, "raman_active": true, "kinetic_energy": "O 84%"}, {"frequency_cm-1": 537, "symmetry": "A (∥ b)", "relative_intensity": 33, "raman_active": true, "kinetic_energy": "O 85%"}, {"frequency_cm-1": 543, "symmetry": "B (⊥ b)", "relative_intensity": 12, "raman_active": true, "kinetic_energy": "O 64%, Ge 35%"}, {"frequency_cm-1": 562, "symmetry": "A (∥ b)", "relative_intensity": 8, "raman_active": true, "kinetic_energy": "O 88%"}, {"frequency_cm-1": 568, "symmetry": "A (∥ b)", "relative_intensity": 3, "raman_active": true, "kinetic_energy": "O 72%, Ge 28%"}, {"frequency_cm-1": 699, "symmetry": "B (⊥ b)", "relative_intensity": 100, "raman_active": true, "kinetic_energy": "O 88%", "motion": "stretches Ge–O"}, {"frequency_cm-1": 713, "symmetry": "A (∥ b)", "relative_intensity": 0, "raman_active": true, "kinetic_energy": "O 90%", "motion": "stretches Ge–O"}, {"frequency_cm-1": 751, "symmetry": "B (⊥ b)", "relative_intensity": 26, "raman_active": true, "kinetic_energy": "O 91%", "motion": "stretches Ge–O"}, {"frequency_cm-1": 778, "symmetry": "A (∥ b)", "relative_intensity": 28, "raman_active": true, "kinetic_energy": "O 85%", "motion": "stretches Ge–O"}, {"frequency_cm-1": 780, "symmetry": "B (⊥ b)", "relative_intensity": 54, "raman_active": true, "kinetic_energy": "O 87%", "motion": "stretches Ge–O"}, {"frequency_cm-1": 799, "symmetry": "A (∥ b)", "relative_intensity": 15, "raman_active": true, "kinetic_energy": "O 92%", "motion": "stretches Ge–O"}, {"frequency_cm-1": 846, "symmetry": "B (⊥ b)", "relative_intensity": 41, "raman_active": true, "kinetic_energy": "O 89%", "motion": "stretches Ge–O"}, {"frequency_cm-1": 856, "symmetry": "A (∥ b)", "relative_intensity": 81, "raman_active": true, "kinetic_energy": "O 90%", "motion": "stretches Ge–O"}, {"frequency_cm-1": 866, "symmetry": "B (⊥ b)", "relative_intensity": 14, "raman_active": true, "kinetic_energy": "O 91%", "motion": "stretches Ge–O"}, {"frequency_cm-1": 881, "symmetry": "A (∥ b)", "relative_intensity": 0, "raman_active": true, "kinetic_energy": "O 92%", "motion": "stretches Ge–O"}, {"frequency_cm-1": 920, "symmetry": "A (∥ b)", "relative_intensity": 6, "raman_active": true, "kinetic_energy": "O 96%", "motion": "stretches Ge–O"}, {"frequency_cm-1": 928, "symmetry": "B (⊥ b)", "relative_intensity": 8, "raman_active": true, "kinetic_energy": "O 95%", "motion": "stretches Ge–O"}]}, "structure": {"cell": {"a": 10.26, "b": 8.688, "c": 5.431, "beta": 112.46}, "sites": [["Mg", "2a", 0, -0.0005, 0], ["Cr", "2a", 0, 0.6341, 0], ["Cr", "2b", 0, 0.8098, 0.5], ["Ge", "4c", 0.2046, 0.3208, 0.985], ["Ge", "4c", 0.2143, 0.1266, 0.5056], ["O", "4c", 0.1028, 0.6445, 0.3939], ["O", "4c", 0.1076, 0.8158, 0.8995], ["O", "4c", 0.1187, 0.9572, 0.4131], ["O", "4c", 0.139, 0.2563, 0.6584], ["O", "4c", 0.1444, 0.1851, 0.1588], ["O", "4c", 0.1578, 0.5057, 0.0254]], "relaxed_in": "r²SCAN+U (U = 1 eV on Cr)", "starting_structure": "a calculated one from the Materials Project"}, "ground_state": {"method": "r²SCAN+U", "program": "dft", "energy_above_hull_meV_per_atom": 59, "magnetic_order": "ferromagnetic", "kind_of_order_is_decided_in_this_method": false}, "notes_on_the_results": {"notes": ["The second strongest line, at 856 cm⁻¹, is 81% as strong as the strongest, so a small error could make them change places.", "The Born charges, as means over directions and each element's atoms, are 2.20 for Mg, 3.26 for Cr, 3.60 for Ge and −1.93 for O. A line's dipole needn't follow from the mean Born charges, since their principal values run from 2.65 to 3.86 for Cr and from −3.38 to −0.94 for O.", "The remaining notes are on the crystal's structure and ground state.", "The magnetic order is undecided, since the lowest states are too close to rank with confidence.", "The gap depends on the order: in r²SCAN+U and on the same k-points, another state, with opposed spins and no net moment, has a gap that is 0.12 eV wider."]}, "run_times": {"this_property": ["r²SCAN+U finite-difference Γ-point phonons with their ground state (19 atoms, 75 k-points, spin-polarised): 18 min on 16 vCPUs (Intel Xeon).", "r²SCAN+U single point with Berry-phase polarisation, 58 runs (19 atoms, 150 k-points, spin-polarised): 27 s to 1.9 min each on 16 vCPUs (Intel Xeon), summing to 46 min.", "HSE06 single point (19 atoms, 24 k-points, spin-polarised): 67 s on 16 vCPUs (Intel Xeon).", "HSE06 DFPT permittivity and Born charges with their ground state (19 atoms, 24 k-points, further k-points of its own for the field's response, spin-polarised): 4.3 min on 32 vCPUs (Intel Xeon).", "Together these used 20 vCPU-hours."]}}